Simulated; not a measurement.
{"formula": "Ag2BeSiS4", "space_group": "I-4", "property": "point defect", "of": {"defect": "Be on Si's site"}, "method": {"name": "r²SCAN supercell at one k-point, searched from several starting structures in PBEsol, corrected for its size, and set against HSE06's band edges", "program": "VASP 6.6.1, with our DFT code for the band edges and the permittivity, and pydefect 0.10.1 for the correction", "known_error": "This sort of defect wasn't checked systematically, but donors' levels deeper than 0.1 eV were 0.4 eV from measured ones on average, and anion vacancies' 0.6 eV; formation energies were 0.5 eV off for Schottky and Frenkel pairs, nearly all in halides, and a like calculation of neutral oxygen vacancies was 0.8 eV off."}, "notes": ["Charges from +4 to −2 were calculated, in a supercell of 48 atoms whose images lie 10.1 Å apart. There, at one mean-value k-point, away from Γ, VASP relaxed 23 defect structures with PBEsol, and then, with r²SCAN, the best at each charge that the defect held. A relaxation stops, often at its first step in the second functional, once it is predicted to gain under 4 meV more in the first or 8 meV in the second, and that gain is counted. One that runs out of steps may have up to 50 meV left. The size correction (after Kumagai and Oba) uses a static permittivity of 8.1 to 8.6 by axis.", "The remaining notes are on the crystal's structure and ground state.", "r²SCAN puts Cu's and Ag's filled d levels too high, so such a compound's gap is typically 0.6 to 1.1 eV too narrow, and can close."], "caution": "Some of these results are doubtful; see the notes after them.", "structure": {"cell": {"a": 5.63, "c": 9.646}, "sites": [["Ag", "2a", 0, 0, 0], ["Ag", "2c", 0, 0.5, 0.25], ["Be", "2b", 0, 0, 0.5], ["Si", "2d", 0, 0.5, 0.75], ["S", "8g", 0.1858, 0.25, 0.6232]], "relaxed_in": "r²SCAN", "starting_structure": "a calculated one from the Alexandria database"}, "values": {"host_band_gap_eV": 3.38, "stable_charges": [1, -1, -2], "further_charges_may_be_stable": true, "transition_levels": [{"charges": "+1/-1", "above_valence_band_eV": null, "below_conduction_band_eV": null}, {"charges": "-1/-2", "above_valence_band_eV": 1.32, "below_conduction_band_eV": 2.06}], "formation_energy_with_fermi_level_at_valence_band_top_eV": {"+1": null, "0": 2.02, "-1": 2.52, "-2": 3.84}, "formation_energy_with_fermi_level_in_mid_gap_eV": 0.46, "growth_for_these_energies": {"favours_the_defect": "most", "chemical_potentials_from_elements_at_0_K_eV": {"Be": -2.44, "Si": -2.33}, "in_equilibrium_with": ["elemental S", "solid BeS from the Materials Project", "solid Ag₁₀Si₃S₁₁ from the Materials Project"]}, "opposite_growth": {"chemical_potentials_from_elements_at_0_K_eV": {"Be": -1.87, "Si": -1.13}, "in_equilibrium_with": ["elemental Ag", "solid SiS₂ from the Materials Project"], "adds_to_formation_energy_eV": 0.62}, "unpaired_electrons": {"+1": 1, "-1": 1, "-2": 0}}, "ground_state": {"method": "r²SCAN", "program": "our DFT code", "energy_above_hull_meV_per_atom": 0, "magnetic_order": "none"}, "notes_on_the_results": {"notes": ["Aligned by the mean electrostatic potential, HSE06's valence-band top lies 0.54 eV below r²SCAN's, and its conduction-band bottom 0.16 eV above r²SCAN's, whose gap is 2.68 eV with the supercell's settings. Unless it is said below, a deep level stays put while those edges move, so its depth changes by that edge's shift.", "It isn't clear whether one of its orbitals shifts with a band edge from r²SCAN to HSE06, which leaves its donor level (between 2.87 and 3.38 eV below the conduction-band bottom) unsettled.", "At a charge of −2, it has 4 S at 2.11 Å, where Si had 4 S at 2.14 Å. At a charge of −1, with one unpaired electron and 56% of the atoms' spin on four S and four Ag, it has 4 S at 2.08 to 2.11 Å, where Si had 4 S at 2.14 Å. At a charge of +1, with one unpaired electron and 55% of the atoms' spin on five S and three Ag, it has 4 S at 2.00 to 2.25 Å, where Si had 4 S at 2.14 Å, and lies 0.4 Å off the site, and one S atom has moved 1.1 Å off its site, and two S have formed a bond of 2.09 Å.", "The following capture's numbers are only for information, and aren't settled, since its level may in truth be shallow. At a charge of −1 the defect can capture an electron from the conduction-band bottom, which frees 2.06 eV. The atoms then move, by 1.2 amu^½ Å in mass-weighted distance, and give 0.14 eV to phonons, so the emission peaks at 1.92 eV. Of that relaxation, 0.09 eV is the correction for the cell's size, mostly for the ions' polarisation beyond it. The motion and its forces are only those within the cell. They relax too little within the cell for the phonons' energy to be told from noise, but by a classical estimate the band is 0.20 eV wide at half its height at 300 K. As it came, that energy is 52 meV, for a Huang–Rhys factor of 2.6, which is only for information. The two states' parabolas cross 6.8 eV up, which is the classical barrier to capture without light. Any error in HSE06's gap passes into these energies.", "These further numbers aren't settled. At a charge of −1 the search for a trapped hole found one that is bound by 1.16 eV, but only 15% of it lies on its leading atom. The distortion that traps the hole costs 0.15 eV, so that its light would peak at 2.07 eV.", "These numbers aren't settled, and are only for information. With the Fermi level at the valence-band top, the formation energy came out at 2.47 eV at a charge of +2 and 1.49 eV at +1. Counted from the valence-band top, the runs put the level (+1/−1) at 0.51 eV.", "With the Fermi level at the valence-band top, the formation energy is 4.44 eV at a charge of +4 and 3.31 eV at +3. By these runs those charges are never stable, and in a larger cell the defect may not keep them.", "With the Fermi level less than 1.46 eV below the conduction-band bottom its energy is below zero, so it would form until it had pushed the Fermi level back.", "The depth of the level (−1/−2) is nearly all the valence-band top's move to HSE06's and the size correction, so it may in truth be shallow. Only the nearest neighbours are listed, so longer bonds may be left out. HSE06 often makes so wide a gap too narrow, by a few tenths of an eV or, in the widest, by over 2 eV, so levels may lie further from one edge or both than is given, and one just inside the true gap may be missed. The edges' error also passes into the formation energies of charged states, and of those with a shallow or localised carrier."]}, "run_times": {"this_property": ["Our DFT code, r²SCAN single point (8 atoms, 4×4×4 k-mesh): 11 s on 4 vCPUs (AMD EPYC 7R43).", "Our DFT code, HSE06 single point with band energies (8 atoms, 4×4×4 k-mesh, bands at 1 k-point): 13 s on 16 vCPUs (AMD EPYC).", "Our DFT code, r²SCAN single point with band energies (8 atoms, 5×5×5 k-mesh, bands at 4 k-points): 7 s on 4 vCPUs (Intel Xeon 6975P-C).", "Our DFT code, r²SCAN DFPT Γ-point phonons, permittivity and Born charges with their ground state (8 atoms, 5×5×5 k-mesh, further k-points of its own for the field's response): 87 s on 4 vCPUs (Intel Xeon Platinum 8488C).", "pydefect, finite-size charge corrections, 30 runs: 2 to 4 s each on 4 vCPUs, summing to 65 s.", "Its runs, timed or not, include those on the perfect crystal, and any on an element, but not those behind its hull of competing phases."]}}